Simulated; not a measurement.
{"formula": "MgZnNiF6", "space_group": "P-31c", "property": "lattice thermal conductivity", "of": {"temperature_K": 600}, "method": {"name": "the phonons' Boltzmann equation with three-phonon, four-phonon and isotope scattering but none by spins, and wave-like tunnelling between branches, on forces from r²SCAN+U", "program": "The DFT code, phono3py 4.13 and FourPhonon 1.3, with our own scripts for the force constants", "known_error": "In our test of r²SCAN near 300 K on 7 crystals with such strongly damped phonons, it was typically a factor of 1.4 from the measured value, and mostly too low. None of those was a metal or a magnet, or held hydrogen."}, "notes": ["Mg and Zn are ordered here on sites with like surroundings, over which a real sample may mix them at random. The conductivity is the ordered model's. Scattering by disorder is left out, so the disordered alloy's may be several times lower, above all where it mixes unlike masses.", "The conductivity is a mean over directions, for the perfect lattice as it is at 0 K, whether or not that survives to this temperature.", "The force constants were fitted to the forces in 78 randomly displaced supercells, with Born charges found by perturbation theory with PBEsol+U, on the crystal as relaxed in that, with a U of 6.2 eV on Ni.", "The forces are those of the antiferromagnetic state that was calculated, at 0 K. Heat that the spins carry is left out, and so is their scattering of phonons. That scattering would lower the lattice's part, above all where the spins are disordered. In our test at 300 K, MnF₂, MnO and MnTe, and NiO and Fe₂O₃ with a U, came out at 0.7 to 1.4 times their measured conductivities, but Cr₂O₃ at 3.4 times.", "The strongest bonds set the cubic forces' share, which says little of a loosely held atom.", "The carriers' medians are weighted by the heat that each mode carries, and that of the free path needn't be the product of the other two. These medians follow whichever modes still carry the heat, so more scattering can raise them.", "Branches are counted from the lowest at each wavevector.", "The phonons' mesh has 405 wavevectors, and a listed mode's share of the heat is that of all its equivalent wavevectors together. The modes nearest Γ also stand for the longer waves that the mesh misses, so their shares, and those of the lowest frequencies, depend on the mesh.", "Tunnelling between branches is in the conductivity, and is left out of the shares of the heat and of the medians.", "The heat capacity and the diffusivity too are the vibrations' alone.", "Wavevectors q are in the reciprocal axes of the conventional cell.", "The remaining notes are on the crystal's structure and ground state.", "In our tests on five chlorides and bromides, the gap in r²SCAN with a U was up to 1.5 eV too narrow. We have tested no fluoride, whose gap may be several eV too narrow.", "r²SCAN+U can choose the wrong magnetic order, or give one to a crystal that really has none."], "caution": "Some of these results are doubtful; see the notes after them.", "values": {"conductivity_W_per_m_K": 3.4, "conductivity_by_axis_W_per_m_K": {"a": 3.5, "b": 3.5, "c": 3.1}, "isotopically_pure_conductivity_W_per_m_K": 3.4, "conductivity_in_100_nm_grains_W_per_m_K": 2.8, "conductivity_by_axis_within_one_100_nm_grain_W_per_m_K": {"a": 3.0, "b": 3.0, "c": 2.6}, "frequency_below_which_heat_is_carried_in_100_nm_grains_cm-1": {"50%": 76, "90%": 221}, "percent_of_heat_by_the_lowest_three_branches_in_100_nm_grains": 63, "lattice_thermal_diffusivity_mm2_per_s": 0.93, "isochoric_heat_capacity_MJ_per_m3_K": 3.62, "heat_carriers": {"median_free_path_nm": 15, "median_speed_km_per_s": 3.1, "median_lifetime_ps": 3.7, "percent_of_heat_capacity_that_carries_half_the_heat": 0.73}, "frequency_below_which_heat_is_carried_cm-1": {"50%": 71, "90%": 199}, "percent_of_heat_by_frequency_cm-1": {"0 to 50": 25, "50 to 100": 46, "100 to 150": 11, "150 to 200": 8, "200 to 250": 3, "250 to 300": 2, "over 300": 4}, "percent_of_heat_by_branch": {"1": 28, "2": 18, "3": 23, "4": 5, "5": 2, "6": 1, "7 to 54": 22}, "modes_that_carry_the_most_heat": [{"branch": 3, "at": "q = (1/9, 0, 0)", "equivalent_wavevectors": 6, "frequency_cm-1": 54, "speed_km_per_s": 6.3, "lifetime_ps": 8.8, "percent_of_heat": 7.6}, {"branch": 1, "at": "q = (1/9, 0, 1/5)", "equivalent_wavevectors": 12, "frequency_cm-1": 32, "speed_km_per_s": 2.9, "lifetime_ps": 23, "percent_of_heat": 7.0}, {"branch": 3, "at": "q = (1/9, 0, 1/5)", "equivalent_wavevectors": 12, "frequency_cm-1": 72, "speed_km_per_s": 5.9, "lifetime_ps": 3.8, "percent_of_heat": 5.0}, {"branch": 1, "at": "q = (1/9, 0, 0)", "equivalent_wavevectors": 6, "frequency_cm-1": 28, "speed_km_per_s": 3.3, "lifetime_ps": 19, "percent_of_heat": 4.5}, {"branch": 3, "at": "q = (0, 0, 1/5)", "equivalent_wavevectors": 2, "frequency_cm-1": 41, "speed_km_per_s": 5.2, "lifetime_ps": 19, "percent_of_heat": 3.7}, {"branch": 2, "at": "q = (1/9, 0, 1/5)", "equivalent_wavevectors": 12, "frequency_cm-1": 40, "speed_km_per_s": 3.5, "lifetime_ps": 7.4, "percent_of_heat": 3.3}, {"branch": 2, "at": "q = (1/9, 0, 0)", "equivalent_wavevectors": 6, "frequency_cm-1": 32, "speed_km_per_s": 3.7, "lifetime_ps": 9.2, "percent_of_heat": 2.8}, {"branch": 1, "at": "q = (1/9, 0, 2/5)", "equivalent_wavevectors": 12, "frequency_cm-1": 51, "speed_km_per_s": 3.2, "lifetime_ps": 8.5, "percent_of_heat": 2.6}], "heat_capacity_weighted_anharmonic_linewidth_percent_of_frequency": 4.7, "cubic_forces_at_classical_thermal_displacements_percent_of_harmonic": 29, "four_phonon_percent_of_heat_carrying_phonons_scattering": 10, "tunnelling_percent_of_conductivity": 22}, "structure": {"cell": {"a": 5.09, "c": 8.765}, "sites": [["Mg", "2c", "1/3", "2/3", 0.25], ["Zn", "2d", "2/3", "1/3", 0.25], ["Ni", "2b", 0, 0, 0], ["F", "12i", 0.0068, 0.3361, 0.1286]], "relaxed_in": "r²SCAN+U (U = 2.4 eV on Ni)", "starting_structure": "a calculated one from the Alexandria database"}, "ground_state": {"method": "r²SCAN+U", "program": "dft", "energy_above_hull_meV_per_atom": 41, "magnetic_order": "antiferromagnetic"}, "notes_on_the_results": {"notes": ["The conductivity would be 9% higher without four-phonon scattering, and unchanged in the relaxation-time approximation.", "Our own correction for the longest sound waves, which phono3py's mesh samples poorly, gives 12% of the conductivity.", "The grains' walls are taken to scatter every phonon. The conductivity in grains includes 0.74 W/(m K) of tunnelling, which was calculated again with the walls' scattering added to the modes' widths. The values by axis within one grain include tunnelling.", "Tunnelling isn't calculated again for the mean values without four-phonon scattering and with one isotope of each element, but is held at 0.74 W/(m K).", "By the fitted force constants, the lowest optical mode at Γ is 99 cm⁻¹, moving the atoms mostly along c, with 74% of its kinetic energy on Zn and 16% on F; and the lowest mode of the waves that double the cell, at A, is 71 cm⁻¹, moving the atoms mostly perpendicular to c, with 44% of its kinetic energy on F, 27% on Zn and 20% on Ni. A mode can be low because its atoms are heavy, so these shares needn't show which atom is held most loosely.", "At 600 K its phonons are strongly damped. Heat then also shifts their frequencies, which is left out, and can change the value by a third or more.", "A separate calculation of its harmonic spectrum, by frozen waves, found no imaginary mode at its own wavevectors."]}, "run_times": {"this_property": ["Drawing of randomly displaced supercells: 2 s on 4 vCPUs (AMD EPYC).", "r²SCAN+U single point, 82 runs (spin-polarised): from 9 s (54 atoms, 6 k-points) to 94 s (90 atoms, 4 k-points) on 16 vCPUs, summing to 36 min.", "PBEsol+U single point (18 atoms, 48 k-points, spin-polarised): 12 s on 4 vCPUs (Intel Xeon).", "PBEsol+U single point (18 atoms, 320 k-points, spin-polarised): 12 s on 16 vCPUs (AMD EPYC).", "PBEsol+U relaxation (18 atoms, 48 k-points, spin-polarised, 5 steps): 9 s on 16 vCPUs (AMD EPYC).", "PBEsol+U single point with band energies, 2 runs (18 atoms, 320 k-points, spin-polarised): 8 s (bands at 4 k-points) and 27 s (bands at 72 k-points) on 16 vCPUs.", "PBEsol+U DFPT permittivity and Born charges with their ground state (18 atoms, 48 k-points, further k-points of its own for the field's response, spin-polarised): 30 s on 16 vCPUs (Intel Xeon).", "phono3py and FourPhonon, phonon Boltzmann transport with three-phonon scattering and randomly sampled four-phonon processes, after a fit of force constants to given forces (18 atoms, 405 three-phonon q-points): 3.6 min on 16 vCPUs (AMD EPYC).", "Together these used 11 vCPU-hours."]}}